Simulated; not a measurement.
{"formula": "Li8TaNb7O24", "space_group": "R3", "property": "refractive index and optical absorption", "method": {"name": "r²SCAN by independent particles, moved to HSE06's gap, without excitons, local fields, phonons or spin–orbit coupling", "program": "dft", "known_error": "In our tests on 54 crystals with direct gaps over 1.2 eV, it missed the refractive index measured below the gap by 3% on average, while Abbe numbers were about a quarter too high, and absorption near the edge was often only half the measured."}, "notes": ["But for a few atoms, the crystal's cell is nearly 4 copies of a smaller one. The smaller cell's bands and phonon branches are folded into this one's zone, so a gap may be direct, or a state or mode lie at Γ, only by that folding.", "The onsets share the error of HSE06's gap. In our tests on 35 oxides of early transition metals to which it gave over 4 eV, HSE06's gap was always wider than the measured one, mostly an edge of absorption, by 1.0 eV on average.", "The remaining notes are on the crystal's structure and ground state.", "In a wide-gap oxide of Ti, V, Nb, Ta, Mo or W, the gap in r²SCAN is typically 0 to 15% below the measured edge of absorption, by our tests."], "values": {"refractive_index_at_long_wavelengths": 2.16, "electronic_permittivity": 4.65, "refractive_index_at_589_nm": 2.22, "refractive_index_at_589_nm_by_polarisation": {"across c": 2.25, "along c": 2.16}, "birefringence_at_long_wavelengths": 0.086, "birefringence_at_589_nm": 0.094, "abbe_number": 26, "onset_of_direct_absorption_at_1_per_μm_eV": 5.11, "onset_above_band_gap_eV": 0.07, "onset_of_direct_absorption_at_10_per_μm_eV": 5.32, "direct_absorption_at_589_nm_per_μm": 0, "efficiency_of_an_ideal_solar_cell_0.5_μm_thick_by_direct_absorption_percent": 0.0}, "structure": {"cell": {"a": 10.274, "c": 13.874}, "sites": [["Li", "3a", 0, 0, 0], ["Li", "3a", 0, 0, 0.4978], ["Li", "9b", 0.0001, 0.4999, 0.4984], ["Li", "9b", 0.1666, 0.8326, 0.3323], ["Ta", "3a", 0, 0, 0.7836], ["Nb", "3a", 0, 0, 0.2802], ["Nb", "9b", 0.0021, 0.5017, 0.281], ["Nb", "9b", 0.1666, 0.8334, 0.1135], ["O", "9b", 0.0222, 0.1717, 0.2171], ["O", "9b", 0.022, 0.3508, 0.7168], ["O", "9b", 0.0225, 0.6721, 0.2174], ["O", "9b", 0.0237, 0.8515, 0.7173], ["O", "9b", 0.1494, 0.4777, 0.217], ["O", "9b", 0.1497, 0.6719, 0.7173], ["O", "9b", 0.1616, 0.0185, 0.8834], ["O", "9b", 0.1615, 0.1445, 0.3839]], "relaxed_in": "r²SCAN", "starting_structure": "an ordered model of a disordered alloy, made by putting other elements into a structure from the Materials Project or the Crystallography Open Database and relaxing it with the learned potential PET-OMat"}, "ground_state": {"method": "r²SCAN", "program": "dft", "energy_above_hull_meV_per_atom": 0, "magnetic_order": "none"}, "notes_on_the_results": {"notes": ["Every transition is moved up by 1.03 eV, which makes the least direct gap 5.11 eV, as in HSE06. The band gap in HSE06 is 5.04 eV, and without phonons nothing is absorbed between the two.", "The transition across r²SCAN's least direct gap, at Γ, is weak: its Kane energy 2|p|²/m is 0.32 eV, as a mean over polarisations (0.48 across c and 0.00 along c). Several states lie at each end, and the Kane energy is summed over those at one end. The first transition at that point whose mean Kane energy is 1 eV or more lies 0.55 eV higher.", "The polarisations' onsets lie close together: their spread, from where one reaches 1 per μm to where all do, is 0.03 eV.", "Up to 12 eV, the mean ε₂, smoothed, has peaks of 8.7 at 5.8 eV, 9.6 at 6.6 eV and 5.5 at 10.2 eV."]}, "run_times": {"this_property": ["HSE06 single point with band energies (40 atoms, 3×3×3 k-mesh, bands at 6 k-points): 82 s on 16 vCPUs (AMD EPYC).", "r²SCAN single point with independent-particle optics, 2 runs (40 atoms, 50 k-points): 21 s (1 k-point for the optics, 102 empty bands) and 18 min (141 empty bands) on 16 vCPUs (AMD EPYC).", "Together these used 5.3 vCPU-hours."]}}